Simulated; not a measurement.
{"formula": "Sr2Pt2O7", "space_group": "Fd-3m", "property": "electric field gradients and quadrupole couplings", "method": {"name": "r²SCAN", "program": "dft", "known_error": "In our tests on 74 crystals, none a known magnet or with a U, 83 quadrupole couplings lay typically 10% from the measured ones, but small ones can be far off, and in four salts with nearly degenerate d orbitals Fe's Mössbauer splittings were mostly 1.6 to 3 times too large."}, "notes": ["The gradients are for atoms at rest. Vzz is the tensor's principal value of largest size. A coupling is the size of eQVzz/h, for the isotope's tabulated quadrupole moment Q (Stone, IAEA, INDC(NDS)-0833, 2021). A site's number counts its element's sites in the structure's order.", "Spin–orbit coupling is left out, which can move the gradients at and beside Pt. In our tests it moved some heavy elements' by next to nothing, and Bi's in Bi₂Se₃ by over half.", "The remaining notes are on the crystal's structure and ground state.", "Without a U, r²SCAN can turn an insulating oxide or halide with moments into a metal.", "r²SCAN can give a metal moments that are too large, or that the real one lacks, and can choose the wrong order."], "caution": "Some of these results are doubtful; see the notes after them.", "structure": {"origin_choice": 2, "cell": {"a": 10.481}, "sites": [["Sr", "16c", 0, 0, 0], ["Pt", "16d", 0.5, 0.5, 0.5], ["O", "8a", 0.125, 0.125, 0.125], ["O", "48f", 0.4268, 0.125, 0.125]], "relaxed_in": "r²SCAN", "starting_structure": "a calculated one from the Alexandria database"}, "values": {"sites": {"Sr": {"Vzz_1e21_V_per_m2": -13.7, "asymmetry": 0.1, "isotope": "87Sr", "quadrupole_coupling_size_MHz": 101, "highest_NQR_line_MHz": 16.9}, "Pt": {"Vzz_1e21_V_per_m2": null}, "O1": {"Vzz_1e21_V_per_m2": 11.7, "asymmetry": 0.0, "Vzz_axis": "along ⟨111⟩ (towards a neighbouring Sr)", "isotope": "17O", "quadrupole_coupling_size_MHz": 7.27, "highest_NQR_line_MHz": 2.18}, "O2": {"Vzz_1e21_V_per_m2": 13.4, "asymmetry": 0.42, "Vzz_axis": "along ⟨110⟩", "isotope": "17O", "quadrupole_coupling_size_MHz": 8.31, "highest_NQR_line_MHz": 2.41}}}, "ground_state": {"method": "r²SCAN", "program": "dft", "energy_above_hull_meV_per_atom": 64, "magnetic_order": "ferromagnetic"}, "notes_on_the_results": {"notes": ["In 10²¹ V/m², Vzz comes out as −4.33 (asymmetry 0.09) at Pt. That isn't given as a value, since it's what is left of large parts that cancel, on which our codes have disagreed.", "By Löwdin's projections, O1's p orbital along the axis of Vzz holds 1.38 electrons, and the two across it 1.72 each on average; O2's p orbital along the axis of Vzz holds 1.43 electrons, and the two across it 1.72 each on average. These counts move charge from anions to cations, so they compare only between sites with like neighbours, and to about 0.03 electron. In our tests such counts followed large changes of a gradient, but not always those of about 10%.", "The structure's symmetry would allow no gradient at O1, but the calculated crystal lies slightly off that symmetry, by too little to be shown.", "At Sr, a coarser mesh of k-points may change the gradient by up to a quarter, or by 0.04 × 10²¹ V/m² where it is small.", "The gradients are those of the magnetic state, whose order, uneven filling of the orbitals or slight distortion can give a site a gradient or an asymmetry that the structure's symmetry forbids. Where it makes a site's atoms differ, the largest is given. Vzz runs from −13.7 to −1.8 at Sr. An NQR line leaves out the hyperfine field of that order, which would split it.", "The remaining notes are on the crystal's structure and ground state.", "A distortion to a lower symmetry shifts atoms by up to 0.08 Å, which is averaged out in the structure that is given.", "Spin–orbit coupling takes the ground state's density of states at the Fermi level from 0.22 to 0.45 per eV per atom."]}, "run_times": {"this_property": ["r²SCAN single point with electric field gradients, 2 runs (22 atoms, spin-polarised): 48 s (7×7×7 k-mesh) and 55 s (9×9×9 k-mesh) on 16 vCPUs (AMD EPYC).", "r²SCAN single point (22 atoms, 7×7×7 k-mesh, spin-polarised): 40 s on 16 vCPUs (AMD EPYC).", "Together these used 38 vCPU-minutes."]}}